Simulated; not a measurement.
{"formula": "MnAu5", "space_group": "Cmmm", "property": "magnetic ground state among collinear orders", "method": {"name": "r²SCAN", "program": "dft", "known_error": "On metals of V to Ni other than oxides and halides in our tests, it told rightly whether a magnet has a net moment or is an antiferromagnet in 82 of 96, made strong magnets' net moments 14% too large on average, and gave moments to 13 of 22 that have no magnetic order. Its competing phases and elements may have used any of our builds. Put on one zero, their energies agreed within 0.13 meV per atom in nine of ten, but about one magnetic run in fifty ended in another state."}, "notes": ["The moments are spins alone, and a site's is that within a sphere whose radius is about 0.4 of its atom's shortest bond.", "The values with spin–orbit coupling rest on a further run, with no atom moved and the spins started along c. All the others leave it out.", "Plain r²SCAN's moments in the antiferromagnetic metals that we tested were about right where the measured ones are large, but 1 to 2 μB too high where those are about 2 μB or less. Plain r²SCAN also gives moments, small or large, to many metals that have no magnetic order."], "caution": "Some of these results are doubtful; see the notes after them.", "structure": {"cell": {"a": 4.067, "b": 12.459, "c": 4.074}, "sites": [["Mn", "2a", 0, 0, 0], ["Au", "2c", 0.5, 0, 0.5], ["Au", "4i", 0, 0.3383, 0], ["Au", "4j", 0, 0.1638, 0.5]], "relaxed_in": "r²SCAN", "starting_structure": "a calculated one from the Alexandria database"}, "values": {"magnetic_order": "antiferromagnetic", "kind_of_order_is_decided_in_this_method": true, "net_moment_μB_per_formula_unit": 0.0, "site_moments_μB": {"Mn": [4.36, -4.36]}, "with_spin_orbit": {"sizes_of_spin_moments_μB": {"Mn": 4.35}}, "without_it_on_the_same_k_points": {"sizes_of_spin_moments_μB": {"Mn": 4.36}}, "list_of_orders": [{"order": "the ground state's order (spins opposed in half of the Mn–Mn pairs at 4.08 Å and all at 6.52 Å)", "energy_meV_per_magnetic_atom": -42}, {"order": "spins opposed in half of the Mn–Mn pairs at 4.08 Å and half at 6.52 Å", "energy_meV_per_magnetic_atom": -34}, {"order": "spins opposed in half of the Mn–Mn pairs at 4.08 Å and none at 6.52 Å", "energy_meV_per_magnetic_atom": -24}, {"order": "spins opposed in none of the Mn–Mn pairs at 4.08 Å and all at 6.52 Å", "energy_meV_per_magnetic_atom": -10.6}, {"order": "parallel spins", "energy_meV_per_magnetic_atom": 0}, {"order": "spins opposed in all of the Mn–Mn pairs at 4.08 Å and half at 6.52 Å", "energy_meV_per_magnetic_atom": 0.7}]}, "ground_state": {"method": "r²SCAN", "program": "dft", "energy_above_hull_meV_per_atom": 16}, "notes_on_the_results": {"notes": ["By their coarse meshes of k-points, the list's energies can be several meV off.", "Spins are opposed in half of the Mn–Mn pairs at 4.07 Å and in all at 5.76 Å.", "This is the lowest state found from six collinear starts. The list's distances and energies, per Mn, are from rougher runs with fewer k-points, on the structure relaxed from parallel spins. With the two compared states relaxed and with the full k-points, this state lies 29 meV per Mn below parallel spins."]}}